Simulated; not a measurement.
{"formula": "FeAsP", "space_group": "Pmn2_1", "property": "refractive index and optical absorption", "method": {"name": "r²SCAN by independent particles, moved to HSE06's gap, without excitons, local fields, phonons or spin–orbit coupling", "program": "dft"}, "notes": ["The onsets share the error of HSE06's gap. In our tests on eight compounds of Cr, Fe, Co or Ni without moments, HSE06's gap was always wider than the measured one, by 0.5 to 2.3 eV, about as much as it lay above plain r²SCAN's.", "Coordinates of k are in the reciprocal axes of the conventional cell.", "The remaining notes are on the crystal's structure and ground state.", "r²SCAN puts the magnetic metals Cr, Fe and Co too low in energy beside many of their compounds, so one that has been made can seem unstable, most of all where that element is among its competing phases."], "caution": "Some of these results are doubtful; see the notes after them.", "values": {"refractive_index_at_long_wavelengths": 3.94, "electronic_permittivity": 15.6, "refractive_index_at_589_nm": 4.64, "refractive_index_at_589_nm_by_polarisation": {"along a": 4.39, "along b": 4.61, "along c": 4.92}, "birefringence_at_long_wavelengths": 0.217, "birefringence_at_589_nm": 0.526, "abbe_number": null, "onset_of_direct_absorption_at_1_per_μm_eV": 1.89, "onset_above_band_gap_eV": 0.48, "onset_of_direct_absorption_at_10_per_μm_eV": 2.27, "direct_absorption_at_589_nm_per_μm": 5.4, "efficiency_of_an_ideal_solar_cell_0.5_μm_thick_by_direct_absorption_percent": 17.1}, "structure": {"cell": {"a": 2.797, "b": 5.095, "c": 5.797}, "sites": [["Fe", "2a", 0, 0.2327, 0], ["As", "2a", 0, 0.4207, 0.3725], ["P", "2a", 0, 0.0697, 0.6404]], "relaxed_in": "r²SCAN", "starting_structure": "a calculated one from the Alexandria database"}, "ground_state": {"method": "r²SCAN", "program": "dft", "energy_above_hull_meV_per_atom": 31, "magnetic_order": "none"}, "notes_on_the_results": {"notes": ["The shift to HSE06's gap, of 1.10 eV, is probably set by d or f levels. It would then be false for the other transitions, and this spectrum far from the real one.", "Every transition is moved up by 1.10 eV, which makes the least direct gap 1.89 eV, as in HSE06. The band gap in HSE06 is 1.41 eV, and without phonons nothing is absorbed between the two.", "The transition across r²SCAN's least direct gap, at a point near k = (0.27, 0, 0.24), is weak: its Kane energy 2|p|²/m is 0.08 eV, as a mean over polarisations (0.00 along a, 0.00 along b and 0.24 along c). The first transition at that point whose mean Kane energy is 1 eV or more lies 1.77 eV higher.", "Some polarisation reaches 1 per μm at 1.89 eV, and at 2.14 eV all of them do, a spread of 0.26 eV. By axis, it is first reached at 1.96 eV along a, 2.14 eV along b and 1.89 eV along c.", "Up to 9 eV, the mean ε₂, smoothed by 0.1 eV, has a peak of 33 at 4.6 eV.", "Light of 589 nm lies above the direct gap, so the index there is the real part of a complex one, which we haven't tested and which can change fast with the wavelength. The mean index rises by 0.0312 from 656 to 486 nm, for an Abbe number of 116.8, which doesn't count, since the crystal absorbs at or near those wavelengths.", "Sunlight (AM1.5G) offers 32.6 mA/cm² above the band gap of 1.41 eV, of which a film 500 nm thick on a mirror, with no reflection at its front, absorbs 17.0 by direct transitions. With only the radiative loss of a perfect absorber with that gap, a film's efficiency would be 17.1%. With so indirect a gap a real film also absorbs with a phonon's help, as silicon does, and could be far more efficient. That is as uncertain as the absorption near the edge.", "The shift exceeds the gap that it corrects, so the strength of the absorption near the edge is uncertain.", "If this gap lies between the filled and the empty d levels of Fe, HSE06 may overstate it, since in pyrite it sets such levels over 1 eV farther apart than GW does (Zhang and Jiang, 2021, Front. Chem. 9, 747972). The onsets would then be too high, and the index too low.", "The remaining notes are on the crystal's structure and ground state.", "At its size, the gap in r²SCAN is typically 20 to 40% too narrow, by our tests, and can be under half the real one."], "on_the_method": {"known_error": "In our test on pyrite, in which so large a shift was set by d levels, this method put the edge of absorption over 1 eV too high."}}, "run_times": {"this_property": ["HSE06 single point with band energies (6 atoms, 250 k-points, bands at 12 k-points): 19 s on 16 vCPUs (AMD EPYC).", "r²SCAN single point with independent-particle optics (6 atoms, 360 k-points, 180-point k-mesh for the optics, 65 bands, k·p interpolation between the k-points): 33 s on 4 vCPUs (AMD EPYC).", "r²SCAN single point with independent-particle optics (6 atoms, 360 k-points, 1 k-point for the optics, 19 empty bands): 21 s on 4 vCPUs (AMD EPYC).", "Together these used 8.7 vCPU-minutes."]}}